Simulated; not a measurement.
{"formula": "Ba2BeO3", "space_group": "Cmce", "property": "spin–orbit splittings at the band edges", "method": {"name": "r²SCAN with spin–orbit coupling", "program": "dft", "known_error": "In our tests on 11 semiconductors with no atom heavier than tellurium, r²SCAN's split-off energies were typically 5% under the measured ones (in Carrier and Wei, arXiv:cond-mat/0403409), while its gaps are usually too narrow, and its spin splittings have had only one test against measurement (Sakano et al., arXiv:1205.3005)."}, "notes": ["The bands, and so the gap, were made self-consistent with spin–orbit coupling, with no atom moved.", "The crystal has an inversion, which with time reversal keeps every level twofold, so no band's spins are split.", "Coordinates of k are in the reciprocal axes of the conventional cell.", "The remaining notes are on the crystal's structure and ground state.", "The gap in r²SCAN is typically 20 to 30% too narrow, by our tests."], "structure": {"cell": {"a": 5.49, "b": 11.23, "c": 12.129}, "sites": [["Ba", "8f", 0, 0.0612, 0.1473], ["Ba", "8f", 0, 0.1463, 0.5808], ["Be", "8f", 0, 0.2395, 0.3292], ["O", "8e", 0.25, 0.2582, 0.25], ["O", "8f", 0, 0.089, 0.3662], ["O", "8f", 0, 0.1674, 0.9381]], "relaxed_in": "r²SCAN", "starting_structure": "a guess, made by putting other elements into another crystal's structure, and relaxing or resizing it with learned potentials"}, "values": {"r²SCAN_gap_without_the_coupling_eV": 3.35, "r²SCAN_gap_with_the_coupling_eV": 3.35, "valence_top_at": "Γ", "conduction_bottom_at": "near k = (0, 0.5, 0)", "valence_spin_splitting_meV": 0, "valence_spin_splitting_coefficient_α_eV_Å": 0, "conduction_spin_splitting_meV": 0, "conduction_spin_splitting_coefficient_α_eV_Å": 0}, "ground_state": {"method": "r²SCAN", "program": "dft", "energy_above_hull_meV_per_atom": 52, "magnetic_order": "none"}, "notes_on_the_results": {"notes": ["Without the coupling, neither edge is a threefold level that lies clear of the other bands, so no split-off energy is given."]}, "run_times": {"this_property": ["r²SCAN+SOC single point with band energies (24 atoms, 24 k-points, with a search for the band edges over many further k-points): 30 s on 16 vCPUs (Intel Xeon)."]}}